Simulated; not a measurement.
{"formula": "Mg3Ti2TaN6", "space_group": "C2/m", "property": "relaxed structure and formation energy", "method": {"name": "r²SCAN", "program": "dft", "known_error": "On compounds other than oxides and halides in our tests, it missed measured formation enthalpies by 0.06 eV per atom and volumes by 1.6% on average. Its competing phases and elements may have used any of our builds. Put on one zero, their energies agreed within 0.13 meV per atom in nine of ten, but about one magnetic run in fifty ended in another state."}, "notes": ["A learned potential took the relaxation's first steps, and DFT finished it. No distortion of lower symmetry was looked for, except any that an order of spins or orbitals brings, so the crystal may be unstable against one.", "The values with spin–orbit coupling rest on a further run, with no atom moved. All the others leave it out.", "The hull is built from a list of measured and predicted phases of these elements, in the same method. Most of those were relaxed by a learned potential and then loosely by DFT, which in a few left the potential's cell as it was.", "In our tests the cohesive energies of 22 transition metals missed by 0.4 eV per atom on average, and a compound carries its elements' errors in proportion.", "The states at the Fermi level are averaged over about 0.1 eV.", "A label such as Mg1 counts that element's sites, in the structure's order.", "The formation energy is relative to hcp Mg, ω-Ti (lower in r²SCAN than its usual form), bcc Ta and N₂ molecules.", "Our list of phases has no other structure of this formula, so none was compared."], "values": {"formation_energy_eV_per_atom": -1.492, "energy_above_hull_meV_per_atom": 19, "cohesive_energy_eV_per_atom": 5.76, "band_gap_eV": 0.0, "states_at_fermi_level_per_eV_per_atom": 0.21, "unenhanced_sommerfeld_coefficient_mJ_per_K2_per_mol_of_atoms": 0.5, "density_g_per_cm3": 6.0, "volume_Å3_per_atom": 10.0, "magnetic_order": "none", "formation_energy_with_spin_orbit_eV_per_atom": -1.491, "band_gap_with_spin_orbit_eV": 0.0, "states_at_fermi_level_with_spin_orbit_per_eV_per_atom": 0.21, "dimensions_of_bonding": 3, "is_polar": false, "nearest_neighbours_Å": {"Ti–N": 2.05, "Ta–N": 2.1, "Mg–N": 2.17}, "neighbours": {"Mg1 and Mg2": "6 N at 2.17 to 2.22 Å [MgN₆ octahedron, angles 86 to 94°]", "Ti": "6 N at 2.05 to 2.17 Å, 4 Ti (2 at 2.94 and 2 at 3.03 Å), 6 Mg at 3.01 to 3.10 Å and 2 Ta at 3.07 Å [TiN₆ octahedron, angles 87 to 93°]", "Ta": "6 N (2 at 2.10 and 4 at 2.12 Å), 2 Ta at 3.03 Å, 6 Mg (2 at 3.07 and 4 at 3.10 Å) and 4 Ti at 3.07 Å [TaN₆ octahedron]", "N1": "1 Ta at 2.10 Å, 2 Ti at 2.13 Å and 3 Mg (1 at 2.17 and 2 at 2.21 Å)", "N2": "3 Ti (1 at 2.05 and 2 at 2.09 Å) and 3 Mg (2 at 2.20 and 1 at 2.21 Å)", "N3": "2 Ta at 2.12 Å, 1 Ti at 2.17 Å and 3 Mg (2 at 2.20 and 1 at 2.22 Å)"}, "shortest_distances_of_other_pairs_Å": {"Mg–Mg": 3.0}, "lowest_mixture_of_other_formulas": [{"formula": "Mg2TaN3", "space_group": "C2/m", "share_of_atoms": 0.5, "formation_energy_eV_per_atom": -1.323, "structure_is_by_analogy": true}, {"formula": "MgTi3N4", "space_group": "Cmmm", "share_of_atoms": 0.333, "formation_energy_eV_per_atom": -1.769, "structure_is_from": "Alexandria"}, {"formula": "MgTiN2", "space_group": "R-3m", "share_of_atoms": 0.167, "formation_energy_eV_per_atom": -1.564, "structure_is_from": "the Materials Project"}], "energy_above_that_mixture_meV_per_atom": 19}, "structure": {"cell": {"a": 13.326, "b": 3.031, "c": 6.13, "beta": 104.22}, "sites": [["Mg", "2a", 0, 0, 0], ["Mg", "4i", 0.3307, 0, 0.6678], ["Ti", "4i", 0.3297, 0, 0.1609], ["Ta", "2c", 0, 0, 0.5], ["N", "4i", 0.1627, 0, 0.5917], ["N", "4i", 0.1711, 0, 0.0734], ["N", "4i", 0.4977, 0, 0.2578]], "relaxed_in": "r²SCAN", "before_relaxation": {"source": "a calculated one from the Alexandria database", "space_group": "C2/m", "cell": {"a": 13.416, "b": 3.049, "c": 6.172, "beta": 104.33}, "sites": [["Mg", "2a", 0, 0, 0], ["Mg", "4i", 0.3306, 0, 0.6678], ["Ti", "4i", 0.3296, 0, 0.161], ["Ta", "2c", 0, 0, 0.5], ["N", "4i", 0.1628, 0, 0.5918], ["N", "4i", 0.171, 0, 0.0733], ["N", "4i", 0.4978, 0, 0.2579]]}}, "notes_on_the_results": {"notes": ["Through its 6 N, Mg1 shares edges with 6 Mg, 4 Ti and 2 Ta, and corners with 2 Ti and 4 Ta. Through its 6 N, Mg2 shares edges with 6 Mg, 4 Ti and 2 Ta, and corners with 5 Ti and 1 Ta. Through its 6 N, Ti shares edges with 6 Mg, 4 Ti and 2 Ta, and corners with 6 Mg. Through its 6 N, Ta shares edges with 6 Mg, 4 Ti and 2 Ta, and corners with 6 Mg.", "No lower state came from starting with parallel spins.", "Its Fermi level lies about 1.0 eV above a gap of about 0.7 eV, with 1 electron between them for every 12 atoms."]}, "run_times": {"relaxation_and_ground_state": ["The learned potential PET-MAD, first guess at the structure, which DFT may not use (12 atoms): 10 s on 4 vCPUs (AMD EPYC).", "r²SCAN single point, 2 runs (12 atoms): 16 s (80 k-points, spin-polarised) and 16 s (288 k-points, light settings) on 4 vCPUs (AMD EPYC).", "r²SCAN single point, 3 runs (12 atoms): from 8 s (288 k-points, spin-polarised, light settings) to 11 s (756 k-points) on 16 vCPUs (AMD EPYC), summing to 29 s.", "r²SCAN relaxation (12 atoms, 288 k-points, 6 steps): 12 s on 16 vCPUs (AMD EPYC).", "r²SCAN single point with band energies (12 atoms, 450 k-points, bands at 477 k-points): 12 s on 16 vCPUs (AMD EPYC).", "r²SCAN single point with density of states (12 atoms, 200 k-points, 1,600-point k-mesh for the density of states): 9 s on 16 vCPUs (AMD EPYC).", "r²SCAN+SOC single point with density of states (12 atoms, 200 k-points, 1,600-point k-mesh for the density of states): 35 s on 16 vCPUs (AMD EPYC).", "Together these used 29 vCPU-minutes."]}}